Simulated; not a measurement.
{"formula": "CsEr2Cu3S5", "space_group": "Cmcm", "property": "elastic stiffness", "method": {"name": "r²SCAN, from the stresses under small strains with the atoms relaxed, at 0 K", "program": "our DFT code", "known_error": "In our tests of r²SCAN on semiconductors and insulators without moments, the bulk modulus was typically 6% from the measured one (167 crystals), and the shear modulus 4%, mostly too high (57)."}, "notes": ["The remaining notes are on the crystal's structure and ground state.", "Er is calculated as trivalent, with its 4f electrons held in the core, so their moment and levels are left out. Its PAW file is pslibrary's, regenerated with an added f projector that was set by agreement with VASP.", "r²SCAN puts Cu's and Ag's filled d levels too high, so such a compound's gap is typically 0.6 to 1.1 eV too narrow, and can close."], "caution": "Some of these results are doubtful; see the notes after them.", "structure": {"cell": {"a": 3.925, "b": 13.977, "c": 16.665}, "sites": [["Cs", "4c", 0, 0.0634, 0.25], ["Er", "8f", 0, 0.1929, 0.5921], ["Cu", "4c", 0, 0.3445, 0.25], ["Cu", "8f", 0, 0.4173, 0.5364], ["S", "4c", 0, 0.7692, 0.25], ["S", "8f", 0, 0.1695, 0.0676], ["S", "8f", 0, 0.4366, 0.1084]], "relaxed_in": "r²SCAN", "starting_structure": "a measured one from the Crystallography Open Database"}, "values": {"bulk_modulus_GPa": null, "shear_modulus_GPa": null, "young_modulus_GPa": null, "poisson_ratio": null, "elastically_stable": null, "elastic_constants_GPa": null, "density_g_per_cm3": 5.95}, "ground_state": {"method": "r²SCAN", "program": "our DFT code", "energy_above_hull_meV_per_atom": 0, "magnetic_order_without_4f_moments": "none"}, "notes_on_the_results": {"notes": ["A strain of about 1% moves atoms by up to 0.34 Å, too far for the stresses to be taken as linear in it, so there are no reliable elastic constants. The crystal is very soft along that motion, or unstable. Atoms of the site Cu1, counting that element's sites in the structure's order, move furthest, one of them roughly along c, under the strain ε₁ = +1%, ε₄ = +1.5% (x along a and y in the plane of a and b).", "A linear fit to the stresses all the same gives, in GPa, C₁₁ = 135, C₁₂ = 46.3, C₁₃ = 13.7, C₂₂ = 108, C₂₃ = 29.6, C₃₃ = 111, C₄₄ = −1.4, C₅₅ = 30.5, C₆₆ = 38.2 (atoms relaxed under strains of about 1%, x along a and y in the plane of a and b). By those the crystal would be mechanically unstable, but such a fit can't show that it is. These numbers may be far off, and don't count as results."]}, "run_times": {"this_property": ["Our DFT code, r²SCAN relaxation in a fixed cell for the elastic constants, 6 runs (22 atoms, 48 k-points): from 26 s (4 steps) to 45 s (7 steps) on 16 vCPUs (AMD EPYC), summing to 3.4 min."]}}